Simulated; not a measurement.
{"formula": "KAuSe", "space_group": "Cmcm", "property": "Bader charges", "method": {"name": "r²SCAN+rVV10, with Bader's analysis of the density", "program": "our DFT code", "known_error": "In our tests on over 100 crystals, our DFT code's and VASP's mean charges of an element differed by 0.01 e in the median, and by about 0.3 e at most, in perchlorates, where our DFT code's match a calculation with all the electrons."}, "notes": ["A Bader charge is not an oxidation state: in a salt it's usually smaller, and in an alloy it also counts how the atoms share the space.", "Our own script averages the atoms' charges, and gives any maximum of the density on a bond between two like atoms of a non-metal or metalloid to those atoms.", "The values leave out spin–orbit coupling.", "The remaining notes are on the crystal's structure and ground state.", "The gap in r²SCAN+rVV10 is typically 20 to 30% too narrow, by our tests.", "With spin–orbit coupling a gap in r²SCAN+rVV10 is usually too narrow, so it needn't be nearer the real one than the gap without."], "structure": {"cell": {"a": 6.413, "b": 8.099, "c": 6.593}, "sites": [["K", "4c", 0, 0.3641, 0.25], ["Au", "4a", 0, 0, 0], ["Se", "4c", 0, 0.7785, 0.25]], "relaxed_in": "r²SCAN+rVV10", "starting_structure": "a measured one from the Crystallography Open Database"}, "values": {"mean_charges_e": {"K": 0.81, "Au": -0.17, "Se": -0.64}, "mean_basin_volumes_Å3": {"K": 21.1, "Au": 31.2, "Se": 33.3}}, "ground_state": {"method": "r²SCAN+rVV10", "program": "our DFT code", "energy_above_hull_meV_per_atom": 0, "magnetic_order": "none"}, "run_times": {"this_property": ["Our DFT code, r²SCAN+rVV10 single point with Bader charges (6 atoms, 216 k-points): 14 s on 4 vCPUs (AMD EPYC)."]}}